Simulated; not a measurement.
{"formula": "BaCuInS3", "space_group": "Cmcm", "property": "electric field gradients and quadrupole couplings", "method": {"name": "r²SCAN", "program": "dft", "known_error": "In our tests on 74 crystals, 83 quadrupole couplings of various elements lay typically 10% from the measured ones, and within 25% four times in five, though small ones can be far off."}, "notes": ["The gradients are for atoms at rest. Vzz is the tensor's principal value of largest size. A coupling is the size of eQVzz/h, for the isotope's tabulated quadrupole moment Q (Stone, IAEA, INDC(NDS)-0833, 2021). A site's number counts its element's sites in the structure's order.", "Spin–orbit coupling is left out, which can move the gradients at and beside In. In our tests it moved some heavy elements' by next to nothing, and Bi's in Bi₂Se₃ by over half.", "The remaining notes are on the crystal's structure and ground state.", "r²SCAN puts Cu's and Ag's filled d levels too high, so such a compound's gap is typically 0.6 to 1.1 eV too narrow, and can close."], "caution": "Some of these results are doubtful; see the notes after them.", "values": {"sites": {"Ba": {"Vzz_1e21_V_per_m2": -3.52, "asymmetry": 0.52, "isotope": "137Ba", "quadrupole_coupling_size_MHz": 20.1, "highest_NQR_line_MHz": 10.5}, "Cu": {"Vzz_1e21_V_per_m2": -1.9, "asymmetry": 0.54, "Vzz_axis": "along c", "isotope": "63Cu", "quadrupole_coupling_size_MHz": 10.1, "highest_NQR_line_MHz": 5.3}, "In": {"Vzz_1e21_V_per_m2": 3.48, "asymmetry": 0.83, "isotope": "115In", "quadrupole_coupling_size_MHz": 65.0, "highest_NQR_line_MHz": 10.2}, "S1": {"Vzz_1e21_V_per_m2": 4.7, "asymmetry": 0.4, "isotope": "33S", "quadrupole_coupling_size_MHz": 7.88, "highest_NQR_line_MHz": 4.04}, "S2": {"Vzz_1e21_V_per_m2": 3.99, "asymmetry": 0.27, "isotope": "33S", "quadrupole_coupling_size_MHz": 6.69, "highest_NQR_line_MHz": 3.39}}}, "structure": {"cell": {"a": 3.962, "b": 13.2, "c": 10.195}, "sites": [["Ba", "4c", 0, 0.2548, 0.25], ["Cu", "4c", 0, 0.5375, 0.25], ["In", "4a", 0, 0, 0], ["S", "4c", 0, 0.9388, 0.25], ["S", "8f", 0, 0.3712, 0.5538]], "relaxed_in": "r²SCAN", "starting_structure": "a calculated one from the Alexandria database"}, "ground_state": {"method": "r²SCAN", "program": "dft", "energy_above_hull_meV_per_atom": 46, "magnetic_order": "none"}, "notes_on_the_results": {"notes": ["By Löwdin's projections, Cu's d orbitals hold 9.81 electrons, and dxy + dx²−y² − (dxz + dyz)/2 − dz² is 0.00, with z along the axis of Vzz. These counts move charge from anions to cations, so they compare only between sites with like neighbours, and to about 0.03 electron. A positive imbalance makes Vzz more positive, but uneven p orbitals, which aren't counted, often outweigh it.", "Where the asymmetry is near 1, Vzz's sign and axis say little."]}, "run_times": {"this_property": ["r²SCAN single point with electric field gradients (12 atoms, 180 k-points): 17 s on 4 vCPUs (AMD EPYC).", "r²SCAN single point (12 atoms, 180 k-points): 22 s on 4 vCPUs (AMD EPYC).", "Together these used 2.6 vCPU-minutes."]}}